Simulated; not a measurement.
{"material": "monolayer TiS₃ on Au(100)", "family": "contacts to monolayer semiconductors", "design": {"channel": "TiS3", "contact": "Au", "face": "(100)"}, "system": "monolayer TiS₃ on Au(100)", "channel": "TiS₃", "contact": "Au", "contact_structure": "fcc", "contact_face": "(100)", "method": "One unstrained sheet on a slab of the contact, relaxed in r²SCAN+rVV10 by our DFT code, with 0.1 eV of Gaussian smearing, from a structure that the learned potential PET-MAD had chosen and relaxed. The free sheet's HSE06 band edges, with spin–orbit shifts from r²SCAN in VASP, are placed by the electrostatic potential at the sheet's innermost atoms. The values are the cells' weighted mean.", "check_against_measurements": {"summary": "Against published spectra of 18 monolayers on clean conductors (such as those of Bruix et al.), hole barriers were 0.20 eV off (root mean square, and 0.64 at worst), and the change from one channel to another 0.13 eV off, while three monolayer transistors' electron barriers (Xing et al. and Liu et al.) were 0.16 to 0.63 eV under the calculated ones. The change from one contact to another is much less sure: in those spectra it was 0.23 eV off, no better than predicting no change (0.20), and in devices, mostly of thicker flakes that were calculated as one sheet, it was 0.34 eV off against 0.42, a gain that rests on one laboratory's series, with only 5 of 14 large calculated changes measured at half their size or more. One more measured contact gave no result, as its relaxation didn't settle. A later comparison, with one spectrum each of MoSSe, WSSe, PtTe₂, phosphorene, arsenene and PbI₂ (such as that of Sakano et al.), was worse: their hole barriers were 0.38 eV off (0.73 for phosphorene), and a change of channel 0.41 eV, against 0.73 for predicting none. Beyond those, only the dichalcogenides of Mo and W, PtSe₂, InSe and GaSe were compared. The other properties, the metallic compounds and most of the other contacts weren't.", "properties": {"electron barrier": {"bar": "missed, with an error of 0.23 eV in a change of contact in spectra, against 0.20 for predicting no change, though it met the bar in devices and, over all the spectra, for a change of channel", "least_change_taken_as_resolved": "0.45 eV"}, "hole barrier": {"bar": "missed, with an error of 0.23 eV in a change of contact in spectra, against 0.20 for predicting no change, though it met the bar in devices and, over all the spectra, for a change of channel", "least_change_taken_as_resolved": "0.45 eV"}}, "failed": {"a barrier's change between two contacts, against spectra": "an error in a change of 0.23 eV, against a bar of 0.40 and 0.20 for predicting no change, though it beat that against devices"}}, "limits": "This is an ideal, clean and static contact to an undoped sheet, unlike a metal that is evaporated straight onto one. The free sheet's edges are moved rigidly, which leaves out the contact's screening of the gap and the mixing of their states. Barriers read from transistors can be far lower. Only pure Fe, Co and Ni have spin, and no charge density wave is looked for, though a contact's free top layer can relax into one. The sheet can shift one thin slab's work function by up to about 0.3 eV.", "definitions": "The electron barrier is the sheet's conduction edge less the Fermi level, and the hole barrier the Fermi level less its valence edge. The spacing is between the two facing planes of atoms. The work of separation parts the two without letting either relax.", "free_sheet": {"structure": "ZrSe₃ type", "lattice_A": [3.401, 5.006], "ionisation_energy_eV": 5.817, "electron_affinity_eV": 4.702}, "values": {"electron_barrier_eV": 0.258, "hole_barrier_eV": 0.857, "work_function_of_slab_underside_eV": 5.149, "vacuum_level_change_on_adding_sheet_eV": -0.166, "rigid_work_of_separation_J_per_m2": 0.699, "spacing_between_outer_planes_A": 2.707}, "cells": [{"contact_thickness": "5 planes", "contact_strains": [0.0366, -0.0229], "area_A2": 102.15, "weight": 0.5, "values": {"electron_barrier_eV": 0.262, "hole_barrier_eV": 0.854, "work_function_of_slab_underside_eV": 5.149, "vacuum_level_change_on_adding_sheet_eV": -0.163, "rigid_work_of_separation_J_per_m2": 0.702, "spacing_between_outer_planes_A": 2.706}, "largest_force_eV_per_A": 0.022, "structure_from_learned_potential": {"cell_A": [[6.802, 5.006, 0.0], [-6.802, 10.012, 0.0], [0.0, 0.0, 30.625]], "symbols": ["Ti", "Ti", "S", "S", "S", "S", "S", "S", "Ti", "Ti", "S", "S", "S", "S", "S", "S", "Ti", "Ti", "S", "S", "S", "S", "S", "S", "Ti", "Ti", "S", "S", "S", "S", "S", "S", "Ti", "Ti", "S", "S", "S", "S", "S", "S", "Ti", "Ti", "S", "S", "S", "S", "S", "S", "Au", "Au", "Au", "Au", "Au", "Au", "Au", "Au", "Au", "Au", "Au", "Au", "Au", "Au", "Au", "Au", "Au", "Au", "Au", "Au", "Au", "Au", "Au", "Au", "Au", "Au", "Au", "Au", "Au", "Au", "Au", "Au", "Au", "Au", "Au", "Au", "Au", "Au", "Au", "Au", "Au", "Au", "Au", "Au", "Au", "Au", "Au", "Au", "Au", "Au", "Au", "Au", "Au", "Au", "Au", "Au", "Au", "Au", "Au", "Au"], "positions_A": [[-2.561, 14.385, 22.085], [-0.849, 16.874, 19.403], [-2.55, 15.862, 17.853], [-0.875, 15.408, 23.592], [-2.545, 17.919, 17.854], [-0.828, 18.366, 23.565], [-2.543, 16.889, 21.155], [-0.86, 14.38, 20.318], [-2.525, 19.391, 22.087], [-0.841, 21.914, 19.441], [-2.472, 20.973, 17.797], [-0.828, 20.401, 23.572], [-2.578, 22.996, 18.063], [-0.827, 23.373, 23.62], [-2.524, 21.887, 21.209], [-0.839, 19.399, 20.277], [0.878, 9.378, 22.124], [2.55, 11.882, 19.481], [0.868, 10.863, 17.986], [2.585, 10.386, 23.603], [0.843, 12.908, 17.991], [2.543, 13.37, 23.623], [0.857, 11.883, 21.231], [2.576, 9.389, 20.322], [0.836, 14.387, 22.123], [2.553, 16.874, 19.439], [0.861, 15.8, 17.937], [2.538, 15.406, 23.619], [0.804, 17.847, 17.823], [2.543, 18.373, 23.567], [0.838, 16.89, 21.17], [2.55, 14.385, 20.376], [0.858, 19.391, 22.063], [2.56, 21.916, 19.405], [0.905, 20.942, 17.823], [2.543, 20.408, 23.566], [0.847, 22.989, 17.943], [2.588, 23.369, 23.592], [0.877, 21.894, 21.172], [2.555, 19.389, 20.275], [4.258, 14.386, 22.144], [5.964, 16.893, 19.479], [4.287, 15.786, 18.059], [5.971, 15.397, 23.624], [4.183, 17.811, 17.795], [5.93, 18.379, 23.598], [4.24, 16.896, 21.207], [5.969, 14.39, 20.377], [0.053, 0.001, 15.248], [3.426, 2.534, 15.24], [0.563, 2.952, 15.266], [-2.308, 3.347, 15.278], [4.013, 5.412, 15.276], [1.143, 5.809, 15.266], [-1.724, 6.224, 15.241], [-4.553, 6.665, 15.175], [1.649, 8.76, 15.25], [-1.158, 9.175, 15.228], [-3.943, 9.598, 15.227], [-0.551, 12.105, 15.174], [-5.668, 8.343, 13.203], [-2.267, 10.846, 13.203], [1.7, 1.252, 13.203], [-1.134, 1.669, 13.203], [5.102, 3.754, 13.203], [2.267, 4.172, 13.203], [-0.567, 4.589, 13.203], [-3.401, 5.006, 13.203], [2.834, 7.092, 13.203], [0.0, 7.509, 13.203], [-2.834, 7.926, 13.203], [0.567, 10.429, 13.203], [-4.535, 6.675, 11.126], [-1.134, 9.178, 11.126], [-3.968, 9.595, 11.126], [-6.802, 10.012, 11.126], [-0.567, 12.098, 11.126], [-3.401, 12.515, 11.126], [0.567, 2.92, 11.126], [-2.267, 3.337, 11.126], [3.968, 5.423, 11.126], [1.134, 5.84, 11.126], [-1.7, 6.258, 11.126], [1.7, 8.76, 11.126], [-3.401, 5.006, 9.043], [0.0, 7.509, 9.043], [-2.834, 7.926, 9.043], [-5.668, 8.343, 9.043], [0.567, 10.429, 9.043], [-2.267, 10.846, 9.043], [-5.102, 11.264, 9.043], [-1.134, 1.669, 9.043], [-1.7, 13.766, 9.043], [2.267, 4.172, 9.043], [-0.567, 4.589, 9.043], [2.834, 7.092, 9.043], [-2.267, 3.337, 7.0], [1.134, 5.84, 7.0], [-1.7, 6.258, 7.0], [-4.535, 6.675, 7.0], [1.7, 8.76, 7.0], [-1.134, 9.178, 7.0], [-3.968, 9.595, 7.0], [0.0, 0.0, 7.0], [-0.567, 12.098, 7.0], [3.401, 2.503, 7.0], [0.567, 2.92, 7.0], [3.968, 5.423, 7.0]]}, "structure_after_dft": {"cell_A": [[6.802, 5.006, 0.0], [-6.802, 10.012, 0.0], [0.0, 0.0, 30.625]], "symbols": ["Ti", "Ti", "S", "S", "S", "S", "S", "S", "Ti", "Ti", "S", "S", "S", "S", "S", "S", "Ti", "Ti", "S", "S", "S", "S", "S", "S", "Ti", "Ti", "S", "S", "S", "S", "S", "S", "Ti", "Ti", "S", "S", "S", "S", "S", "S", "Ti", "Ti", "S", "S", "S", "S", "S", "S", "Au", "Au", "Au", "Au", "Au", "Au", "Au", "Au", "Au", "Au", "Au", "Au", "Au", "Au", "Au", "Au", "Au", "Au", "Au", "Au", "Au", "Au", "Au", "Au", "Au", "Au", "Au", "Au", "Au", "Au", "Au", "Au", "Au", "Au", "Au", "Au", "Au", "Au", "Au", "Au", "Au", "Au", "Au", "Au", "Au", "Au", "Au", "Au", "Au", "Au", "Au", "Au", "Au", "Au", "Au", "Au", "Au", "Au", "Au", "Au"], "positions_A": [[-2.556, 14.388, 22.055], [-0.846, 16.875, 19.384], [-2.544, 15.863, 17.837], [-0.86, 15.41, 23.563], [-2.546, 17.912, 17.839], [-0.836, 18.368, 23.545], [-2.544, 16.887, 21.146], [-0.852, 14.379, 20.288], [-2.532, 19.386, 22.056], [-0.843, 21.91, 19.417], [-2.486, 20.919, 17.851], [-0.83, 20.404, 23.548], [-2.583, 22.958, 17.976], [-0.839, 23.374, 23.584], [-2.532, 21.888, 21.19], [-0.84, 19.394, 20.258], [0.87, 9.373, 22.083], [2.556, 11.884, 19.449], [0.895, 10.861, 17.95], [2.581, 10.389, 23.569], [0.819, 12.904, 17.95], [2.543, 13.37, 23.585], [0.858, 11.881, 21.208], [2.566, 9.383, 20.29], [0.844, 14.389, 22.082], [2.556, 16.872, 19.417], [0.867, 15.821, 17.907], [2.552, 15.406, 23.584], [0.816, 17.865, 17.822], [2.545, 18.375, 23.547], [0.844, 16.89, 21.159], [2.553, 14.383, 20.323], [0.857, 19.39, 22.041], [2.559, 21.905, 19.385], [0.893, 20.918, 17.821], [2.551, 20.412, 23.544], [0.848, 22.962, 17.911], [2.574, 23.37, 23.563], [0.869, 21.89, 21.16], [2.554, 19.387, 20.258], [4.258, 14.384, 22.095], [5.962, 16.887, 19.451], [4.301, 15.822, 17.984], [5.973, 15.399, 23.585], [4.193, 17.856, 17.84], [5.935, 18.379, 23.568], [4.246, 16.894, 21.19], [5.963, 14.386, 20.323], [0.027, -0.024, 15.196], [3.403, 2.501, 15.18], [0.551, 2.935, 15.195], [-2.297, 3.365, 15.212], [3.998, 5.395, 15.211], [1.15, 5.825, 15.194], [-1.702, 6.26, 15.175], [-4.539, 6.675, 15.145], [1.674, 8.785, 15.197], [-1.144, 9.192, 15.184], [-3.957, 9.582, 15.182], [-0.56, 12.097, 15.144], [-5.668, 8.343, 13.177], [-2.267, 10.846, 13.177], [1.7, 1.252, 13.177], [-1.134, 1.669, 13.177], [5.102, 3.754, 13.177], [2.267, 4.172, 13.177], [-0.567, 4.589, 13.177], [-3.401, 5.006, 13.177], [2.834, 7.092, 13.177], [0.0, 7.509, 13.177], [-2.834, 7.926, 13.177], [0.567, 10.429, 13.177], [-4.535, 6.675, 11.141], [-1.134, 9.178, 11.141], [-3.968, 9.595, 11.141], [-6.802, 10.012, 11.141], [-0.567, 12.098, 11.141], [-3.401, 12.515, 11.141], [0.567, 2.92, 11.141], [-2.267, 3.337, 11.141], [3.968, 5.423, 11.141], [1.134, 5.84, 11.141], [-1.7, 6.258, 11.141], [1.7, 8.76, 11.141], [-3.401, 5.006, 9.108], [0.0, 7.509, 9.108], [-2.834, 7.926, 9.108], [-5.668, 8.343, 9.108], [0.567, 10.429, 9.108], [-2.267, 10.846, 9.108], [-5.102, 11.264, 9.108], [-1.134, 1.669, 9.108], [-1.7, 13.766, 9.108], [2.267, 4.172, 9.108], [-0.567, 4.589, 9.108], [2.834, 7.092, 9.108], [-2.267, 3.337, 7.104], [1.134, 5.84, 7.104], [-1.7, 6.258, 7.104], [-4.535, 6.675, 7.104], [1.7, 8.76, 7.104], [-1.134, 9.178, 7.104], [-3.968, 9.595, 7.104], [0.0, 0.0, 7.104], [-0.567, 12.098, 7.104], [3.401, 2.503, 7.104], [0.567, 2.92, 7.104], [3.968, 5.423, 7.104]]}}, {"contact_thickness": "6 planes", "contact_strains": [0.0366, -0.0229], "area_A2": 102.15, "weight": 0.5, "values": {"electron_barrier_eV": 0.255, "hole_barrier_eV": 0.861, "work_function_of_slab_underside_eV": 5.148, "vacuum_level_change_on_adding_sheet_eV": -0.169, "rigid_work_of_separation_J_per_m2": 0.695, "spacing_between_outer_planes_A": 2.708}, "largest_force_eV_per_A": 0.016, "structure_from_learned_potential": {"cell_A": [[6.802, 5.006, 0.0], [-6.802, 10.012, 0.0], [0.0, 0.0, 32.71]], "symbols": ["Ti", "Ti", "S", "S", "S", "S", "S", "S", "Ti", "Ti", "S", "S", "S", "S", "S", "S", "Ti", "Ti", "S", "S", "S", "S", "S", "S", "Ti", "Ti", "S", "S", "S", "S", "S", "S", "Ti", "Ti", "S", "S", "S", "S", "S", "S", "Ti", "Ti", "S", "S", "S", "S", "S", "S", "Au", "Au", "Au", "Au", "Au", "Au", "Au", "Au", "Au", "Au", "Au", "Au", "Au", "Au", "Au", "Au", "Au", "Au", "Au", "Au", "Au", "Au", "Au", "Au", "Au", "Au", "Au", "Au", "Au", "Au", "Au", "Au", "Au", "Au", "Au", "Au", "Au", "Au", "Au", "Au", "Au", "Au", "Au", "Au", "Au", "Au", "Au", "Au", "Au", "Au", "Au", "Au", "Au", "Au", "Au", "Au", "Au", "Au", "Au", "Au", "Au", "Au", "Au", "Au", "Au", "Au", "Au", "Au", "Au", "Au", "Au", "Au"], "positions_A": [[-3.708, 6.04, 24.208], [-1.99, 8.527, 21.525], [-3.682, 7.454, 20.022], [-2.005, 7.058, 25.705], [-3.738, 9.501, 19.91], [-2.002, 10.027, 25.654], [-3.705, 8.542, 23.256], [-1.994, 6.038, 22.462], [-3.685, 11.044, 24.15], [-1.984, 13.57, 21.49], [-3.638, 12.597, 19.906], [-2.002, 12.062, 25.652], [-3.697, 14.645, 20.031], [-1.955, 15.021, 25.677], [-3.666, 13.547, 23.257], [-1.989, 11.042, 22.361], [-0.266, 1.032, 24.172], [1.417, 3.556, 21.526], [-0.215, 2.61, 19.888], [1.43, 2.043, 25.657], [-0.32, 4.636, 20.143], [1.432, 5.013, 25.704], [-0.266, 3.529, 23.294], [1.421, 1.04, 22.362], [-0.285, 6.039, 24.228], [1.42, 8.545, 21.566], [-0.255, 7.439, 20.146], [1.428, 7.048, 25.71], [-0.362, 9.463, 19.881], [1.385, 10.032, 25.684], [-0.304, 8.549, 23.293], [1.425, 6.044, 22.462], [-0.304, 11.045, 24.171], [1.411, 13.534, 21.489], [-0.29, 12.521, 19.94], [1.383, 12.067, 25.678], [-0.286, 14.579, 19.941], [1.431, 15.026, 25.65], [-0.284, 13.548, 23.241], [1.398, 11.039, 22.405], [3.137, 6.036, 24.21], [4.81, 8.541, 21.565], [3.129, 7.524, 20.068], [4.844, 7.044, 25.688], [3.099, 9.568, 20.078], [4.801, 10.028, 25.708], [3.117, 8.541, 23.316], [4.834, 6.048, 22.407], [-0.04, 0.011, 17.362], [3.411, 2.473, 17.35], [0.546, 2.889, 17.322], [-2.283, 3.327, 17.261], [3.919, 5.42, 17.332], [1.112, 5.838, 17.312], [-1.675, 6.258, 17.312], [-4.481, 6.676, 17.334], [1.718, 8.77, 17.259], [-1.11, 9.208, 17.325], [-3.973, 9.627, 17.351], [-0.521, 12.087, 17.362], [-5.668, 8.343, 15.289], [-2.267, 10.846, 15.289], [1.7, 1.252, 15.289], [-1.134, 1.669, 15.289], [5.102, 3.754, 15.289], [2.267, 4.172, 15.289], [-0.567, 4.589, 15.289], [-3.401, 5.006, 15.289], [2.834, 7.092, 15.289], [0.0, 7.509, 15.289], [-2.834, 7.926, 15.289], [0.567, 10.429, 15.289], [-4.535, 6.675, 13.208], [-1.134, 9.178, 13.208], [-3.968, 9.595, 13.208], [-6.802, 10.012, 13.208], [-0.567, 12.098, 13.208], [-3.401, 12.515, 13.208], [0.567, 2.92, 13.208], [-2.267, 3.337, 13.208], [3.968, 5.423, 13.208], [1.134, 5.84, 13.208], [-1.7, 6.258, 13.208], [1.7, 8.76, 13.208], [-3.401, 5.006, 11.126], [0.0, 7.509, 11.126], [-2.834, 7.926, 11.126], [-5.668, 8.343, 11.126], [0.567, 10.429, 11.126], [-2.267, 10.846, 11.126], [-5.102, 11.264, 11.126], [-1.134, 1.669, 11.126], [-1.7, 13.766, 11.126], [2.267, 4.172, 11.126], [-0.567, 4.589, 11.126], [2.834, 7.092, 11.126], [-2.267, 3.337, 9.043], [1.134, 5.84, 9.043], [-1.7, 6.258, 9.043], [-4.535, 6.675, 9.043], [1.7, 8.76, 9.043], [-1.134, 9.178, 9.043], [-3.968, 9.595, 9.043], [0.0, 0.0, 9.043], [-0.567, 12.098, 9.043], [3.401, 2.503, 9.043], [0.567, 2.92, 9.043], [3.968, 5.423, 9.043], [-1.134, 1.669, 7.0], [2.267, 4.172, 7.0], [-0.567, 4.589, 7.0], [-3.401, 5.006, 7.0], [2.834, 7.092, 7.0], [0.0, 7.509, 7.0], [-2.834, 7.926, 7.0], [-5.668, 8.343, 7.0], [0.567, 10.429, 7.0], [-2.267, 10.846, 7.0], [-5.102, 11.264, 7.0], [-1.7, 13.766, 7.0]]}, "structure_after_dft": {"cell_A": [[6.802, 5.006, 0.0], [-6.802, 10.012, 0.0], [0.0, 0.0, 32.71]], "symbols": ["Ti", "Ti", "S", "S", "S", "S", "S", "S", "Ti", "Ti", "S", "S", "S", "S", "S", "S", "Ti", "Ti", "S", "S", "S", "S", "S", "S", "Ti", "Ti", "S", "S", "S", "S", "S", "S", "Ti", "Ti", "S", "S", "S", "S", "S", "S", "Ti", "Ti", "S", "S", "S", "S", "S", "S", "Au", "Au", "Au", "Au", "Au", "Au", "Au", "Au", "Au", "Au", "Au", "Au", "Au", "Au", "Au", "Au", "Au", "Au", "Au", "Au", "Au", "Au", "Au", "Au", "Au", "Au", "Au", "Au", "Au", "Au", "Au", "Au", "Au", "Au", "Au", "Au", "Au", "Au", "Au", "Au", "Au", "Au", "Au", "Au", "Au", "Au", "Au", "Au", "Au", "Au", "Au", "Au", "Au", "Au", "Au", "Au", "Au", "Au", "Au", "Au", "Au", "Au", "Au", "Au", "Au", "Au", "Au", "Au", "Au", "Au", "Au", "Au"], "positions_A": [[-3.699, 6.041, 24.153], [-1.988, 8.525, 21.486], [-3.683, 7.473, 19.978], [-1.99, 7.059, 25.656], [-3.723, 9.517, 19.895], [-1.999, 10.028, 25.619], [-3.699, 8.542, 23.232], [-1.991, 6.035, 22.394], [-3.686, 11.043, 24.113], [-1.985, 13.557, 21.455], [-3.653, 12.571, 19.894], [-1.992, 12.064, 25.616], [-3.69, 14.615, 19.984], [-1.971, 15.023, 25.636], [-3.674, 13.544, 23.233], [-1.989, 11.039, 22.33], [-0.273, 1.027, 24.128], [1.417, 3.549, 21.488], [-0.232, 2.559, 19.927], [1.43, 2.045, 25.62], [-0.318, 4.598, 20.049], [1.418, 5.015, 25.656], [-0.273, 3.529, 23.262], [1.419, 1.035, 22.331], [-0.286, 6.037, 24.166], [1.418, 8.539, 21.52], [-0.25, 7.474, 20.054], [1.431, 7.052, 25.658], [-0.346, 9.51, 19.915], [1.391, 10.032, 25.639], [-0.298, 8.546, 23.261], [1.42, 6.039, 22.395], [-0.297, 11.047, 24.127], [1.413, 13.535, 21.454], [-0.289, 12.523, 19.91], [1.4, 12.068, 25.635], [-0.283, 14.571, 19.912], [1.422, 15.027, 25.617], [-0.285, 13.546, 23.218], [1.406, 11.037, 22.36], [3.128, 6.032, 24.155], [4.816, 8.542, 21.519], [3.15, 7.518, 20.024], [4.841, 7.048, 25.641], [3.082, 9.561, 20.021], [4.8, 10.029, 25.657], [3.116, 8.54, 23.279], [4.825, 6.042, 22.362], [-0.029, 0.029, 17.285], [3.417, 2.49, 17.266], [0.566, 2.927, 17.244], [-2.271, 3.34, 17.213], [3.943, 5.448, 17.269], [1.125, 5.855, 17.255], [-1.691, 6.243, 17.253], [-4.51, 6.649, 17.27], [1.706, 8.757, 17.213], [-1.133, 9.171, 17.249], [-3.984, 9.608, 17.267], [-0.538, 12.068, 17.284], [-5.668, 8.343, 15.246], [-2.267, 10.846, 15.246], [1.7, 1.252, 15.246], [-1.134, 1.669, 15.246], [5.102, 3.754, 15.246], [2.267, 4.172, 15.246], [-0.567, 4.589, 15.246], [-3.401, 5.006, 15.246], [2.834, 7.092, 15.246], [0.0, 7.509, 15.246], [-2.834, 7.926, 15.246], [0.567, 10.429, 15.246], [-4.535, 6.675, 13.212], [-1.134, 9.178, 13.212], [-3.968, 9.595, 13.212], [-6.802, 10.012, 13.212], [-0.567, 12.098, 13.212], [-3.401, 12.515, 13.212], [0.567, 2.92, 13.212], [-2.267, 3.337, 13.212], [3.968, 5.423, 13.212], [1.134, 5.84, 13.212], [-1.7, 6.258, 13.212], [1.7, 8.76, 13.212], [-3.401, 5.006, 11.173], [0.0, 7.509, 11.173], [-2.834, 7.926, 11.173], [-5.668, 8.343, 11.173], [0.567, 10.429, 11.173], [-2.267, 10.846, 11.173], [-5.102, 11.264, 11.173], [-1.134, 1.669, 11.173], [-1.7, 13.766, 11.173], [2.267, 4.172, 11.173], [-0.567, 4.589, 11.173], [2.834, 7.092, 11.173], [-2.267, 3.337, 9.141], [1.134, 5.84, 9.141], [-1.7, 6.258, 9.141], [-4.535, 6.675, 9.141], [1.7, 8.76, 9.141], [-1.134, 9.178, 9.141], [-3.968, 9.595, 9.141], [0.0, 0.0, 9.141], [-0.567, 12.098, 9.141], [3.401, 2.503, 9.141], [0.567, 2.92, 9.141], [3.968, 5.423, 9.141], [-1.134, 1.669, 7.136], [2.267, 4.172, 7.136], [-0.567, 4.589, 7.136], [-3.401, 5.006, 7.136], [2.834, 7.092, 7.136], [0.0, 7.509, 7.136], [-2.834, 7.926, 7.136], [-5.668, 8.343, 7.136], [0.567, 10.429, 7.136], [-2.267, 10.846, 7.136], [-5.102, 11.264, 7.136], [-1.7, 13.766, 7.136]]}}], "notes_on_the_results": {"notes": ["in the slab's own method the sheet's conduction edge lies at −0.11 eV from the Fermi level, so with 0.1 eV of smearing electrons enter that band and hold the Fermi level there; the electron barrier uses HSE06's edge with its spin–orbit shift, which lies at +0.37 eV from that one"]}, "run_times": ["starting structure from the learned potential PET-MAD, 2 runs (108 to 120 atoms): 76 to 88 s each on 16 vCPUs (AMD EPYC).", "r²SCAN+rVV10 relaxation in our DFT code, 2 runs (108 to 120 atoms): 336 to 1,080 s each on 60 vCPUs (AMD EPYC).", "r²SCAN+rVV10 single point in our DFT code, 2 runs (108 to 120 atoms): 169 to 332 s each on 60 vCPUs (AMD EPYC).", "r²SCAN+rVV10 single points on the whole and its two parts in our DFT code, 2 runs (108 to 120 atoms): 185 to 385 s each on 60 vCPUs (AMD EPYC, Intel Xeon)."]}